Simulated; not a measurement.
{"property": "hyperfine couplings of a paramagnetic defect, as ESR and ENDOR would see them", "host": "silicon", "formula": "Si", "defect": "Au on a site of Si next to Ga on a site of Si", "symbol": "Au_Si–Ga_Si", "charge": 0, "spin_S": "1", "method": "Every coupling is calculated by DFT, and not measured, in the plane-wave PAW program VASP 6.6.1 (a patched build), with the tensors as in Szász, Hornos, Marsman and Gali (Phys. Rev. B 88, 075202). Each is under its method's name: the screened hybrid HSE06; DD-PBE0, an unscreened hybrid with a share of 1/ε∞ = 0.089 of exact exchange (with ε∞ from HSE06 in our DFT code); the meta-GGA r²SCAN; or the GGA PBEsol. With less exact exchange a trapped carrier tends to spread further. The cell has 216 sites, on r²SCAN's lattice from our DFT code, with the Γ point alone, a cutoff of 400 eV and the PAW files Au, Ga_GW and Si_GW. The starting structure and the spin came from an earlier search over sites, shapes and spins, in r²SCAN and HSE06 in our DFT code. HSE06 relaxed it at that spin, aiming at forces under 0.05 eV/Å. Each method was then made self-consistent at that one structure and spin, from HSE06's orbitals. To show the one k-point's error, which is probably smaller in the hybrids, PBEsol was also run on a 2×2×2 Monkhorst–Pack mesh. The contact term includes VASP's perturbative term for the core's polarisation at Au, which VASP finds with a GGA's potential in every method. It leaves out the frozen core's polarisation at Ga and Si. No quadrupole coupling is given for Au and Ga, as the field gradient there depends too much on the PAW file or on spin–orbit coupling. No zero-field splitting is given, since this method can't give one for spins on heavier atoms or on separate anions. The calculation is scalar-relativistic, with no spin–orbit coupling, and so has no g shift and no orbital term. It has no vibrations either. Nuclear spins, moments and abundances are from EasySpin's table, after Stone (IAEA INDC(NDS)-0658 and 0650).", "lab_check": "For transition-metal guests' own nuclei, the method missed its check against 28 measured couplings: HSE06's median error in a coupling's size was 39%, with 8 within 30%. DD-PBE0's was 39%, r²SCAN's 51% and PBEsol's 48%. Even the 16 d³ and d⁵ ions of V to Fe, which have little orbital moment, were all too small in size in HSE06, by 30 to 57%. The 5 d⁷ and d⁸ ions of Co, Ni and Cu, whose orbital term is left out, were all too large, by 15 to 216%. For nuclei other than transition-metal guests' own, the method passed its check against 73 measured couplings of 45 centres: HSE06's median error in a coupling's size was 7%, with 65 within 30%. DD-PBE0's was 7%, r²SCAN's 10% and PBEsol's 19%. HSE06's median error in 16 measured quadrupole couplings' sizes was 8%, and 58 of 71 centres had the point group of their source's model. Signs weren't checked, and many of the measured values were read from abstracts or from others' tables. Another 8 measured centres have no finished calculation.", "known_error": "In tests in HSE06 on a few centres, the largest coupling of the atom with the most spin changed by up to 7% in a cell twice as large (5 centres, in SiC, AlN, Si₃N₄ and HfO₂), by up to 3% with a higher cutoff and finer grids (9 centres), and by under 1% when relaxed further (10). In the first two of those tests, weaker couplings changed by up to 11% and 6%. All of those were at the Γ point. For five more centres in smaller cells of InGaZnO₄, In₂O₃ and ZnO, three of them at a mean-value point, the higher cutoff and finer grids changed none by over 4%. In narrower gaps the spin reaches further, and the errors are larger: for Se⁺ in Si, in PBEsol, 512 sites on a mesh changed the nearest Si's coupling by about 20%, and a weaker one by over a factor of two. Each PAW file was tested on a few small radicals or free ions, against all-electron X2C in PySCF in the same functional, with the coupling's operator by our own code. Each isotope below has VASP's error in a for the worst test with s-like spin, and for the worst with pure p or d spin, whose a comes from polarisation alone, where there was such a test. Those errors are percentages of the all-electron HSE06 value, and a positive one lies on the side away from zero. With p or d spin, much of r²SCAN's and PBEsol's difference from HSE06 in a is this error in the core's treatment, so b and the atoms' spins compare the functionals more fairly. The field gradients weren't tested in that way. Quadrupole couplings of B, Zn, Ga, Ge and In may be somewhat off. Searching 61 defects again, with three times the random moves, found a lower state at 7 of their 183 stable charges (4%).", "definitions": "Couplings are for H = S·A·I, with the state's whole spin S, and include the sign of the isotope's magnetic moment. The isotropic part a is the contact term. The axial part b is half of the dipolar principal value of largest size, so an axial tensor has a + 2b along its axis and a − b across it. At g = 2, 28.0 MHz splits a line by 1 mT. Vzz is the electric field gradient's principal value of largest size, and η is |Vxx − Vyy|/|Vzz|. In the methods other than HSE06, b and Vzz are from the principal values whose axes lie nearest to HSE06's. An atom's spin is the net spin, in electrons, of all the space that is nearer to it than to any other atom, so a vacancy's is shared among its neighbours. The parts by angular momentum are those within its PAW sphere, which misses much of a diffuse orbital and can take in some of a neighbour's. Places are in Å from the defect's middle. They and the axes are in the Cartesian frame of the primitive cell below. A small v is a vacancy.", "notes": ["Another state, with S = 0, was relaxed too, and in HSE06 lies 0.03 eV above this one, which is too close to tell which is the ground state.", "Spin lies in the d shell of Au. Except in high-spin d⁵ and octahedral d³, the missing orbital term can change its couplings by up to a factor of three, or even their sign."], "structure_in_HSE06": {"in_words": "One Ga lies on a 4-fold site of Si, with 3 Si at 2.39 Å and 1 Au at 2.66 Å. One Au lies on a 4-fold site of Si, with 3 Si at 2.42 Å and 1 Ga at 2.66 Å. Those two atoms are 2.66 Å apart.", "atoms_as_element_x_y_z_spin": ["Ga -0.77 0.77 0.77 0.02", "Au 0.77 -0.77 -0.77 0.34", "Si -2.07 -0.75 2.07 0.03", "Si -2.07 2.07 -0.76 0.03", "Si 0.76 2.07 2.07 0.03", "Si -0.81 -2.06 -2.07 0.26", "Si 2.07 -2.06 0.81 0.26", "Si 2.07 0.80 -2.07 0.26"]}, "spin_on_all_atoms_by_element": {"HSE06": {"Au": 0.34, "Ga": 0.02, "Si": 1.64}, "DD-PBE0": {"Au": 0.31, "Ga": 0.03, "Si": 1.66}, "r²SCAN": {"Au": 0.31, "Ga": 0.02, "Si": 1.66}, "PBEsol": {"Au": 0.28, "Ga": 0.03, "Si": 1.69}, "PBEsol on the mesh": {"Au": 0.29, "Ga": 0.03, "Si": 1.68}}, "isotopes": {"¹⁹⁷Au": {"I": "3/2", "γ/2π_MHz/T": 0.741, "Q_barn": 0.547, "natural_abundance_percent": 100.0, "tests_on_radicals": {"with pure d spin": {"all_electron_a_in_HSE06_MHz": -179, "VASP's_error_percent": {"HSE06": -9, "PBEsol": 14}}, "with s-like spin": {"all_electron_a_in_HSE06_MHz": 2786, "VASP's_error_percent": {"HSE06": 5, "r²SCAN": 8, "PBEsol": 12}}, "VASP's_error_in_b_in_HSE06_percent": 25}}, "⁶⁹Ga": {"I": "3/2", "γ/2π_MHz/T": 10.248, "Q_barn": 0.171, "natural_abundance_percent": 60.108, "tests_on_radicals": {"with s-like spin": {"all_electron_a_in_HSE06_MHz": 1783, "VASP's_error_percent": {"HSE06": 1, "r²SCAN": -4, "PBEsol": 1}}, "with pure p spin": {"all_electron_a_in_HSE06_MHz": -310, "VASP's_error_percent": {"HSE06": 6, "r²SCAN": 39, "PBEsol": 2}}, "VASP's_error_in_b_in_HSE06_percent": 3}}, "²⁹Si": {"I": "1/2", "γ/2π_MHz/T": -8.465, "natural_abundance_percent": 4.6832, "tests_on_radicals": {"with s-like spin": {"all_electron_a_in_HSE06_MHz": -416, "VASP's_error_percent": {"HSE06": 1, "r²SCAN": -5, "PBEsol": 2}}, "with pure p spin": {"all_electron_a_in_HSE06_MHz": -145, "VASP's_error_percent": {"HSE06": 3, "r²SCAN": -15, "PBEsol": 8}}, "VASP's_error_in_b_in_HSE06_percent": -1}}}, "about_the_shells": "No symmetry was imposed on the runs. The approximate point group has those of the crystal's operations that keep the nearby atoms within 0.07 Å (0.2 Å in a flexible network, if its bonds match), and the main spins and their couplings within 15%, in HSE06 or on a mesh if one was run. Spins and tensors are averaged over it, since the supercell and its k-point often have less symmetry than the defect. Where they split like nuclei by more than that, the group found is too low. A shell is the nuclei of one element that lie about as far from the defect's middle and whose principal values match within about 5% of the largest, by symmetry or by chance. Its values are their mean, and its place, neighbours and axis are those of one of them. Only the defect's own atoms, those with the most spin and the most strongly coupled are given, and none that lies nearly as close to the defect's image in the next cell. The values are for one frozen structure, whose spin can be gathered on fewer atoms than ESR finds. A real centre that hops or tunnels between like distortions shows their average, and one on another of the host's sites may differ.", "approximate_point_group": "C3v", "shells": [{"nucleus": "¹⁹⁷Au", "count": 1, "role": "the defect's own and the one with the most spin in HSE06", "place_Å": "0.77 -0.77 -0.77", "neighbours": "3 Si at 2.42 Å and 1 Ga at 2.66 Å", "spin_on_each_atom": {"HSE06": 0.335, "DD-PBE0": 0.311, "r²SCAN": 0.314, "PBEsol": 0.279, "PBEsol on the mesh": 0.293}, "spin_in_its_sphere_in_HSE06": {"s": -0.009, "p": 0.166, "d": 0.067}, "isotropic_a_MHz": {"HSE06": -50.0, "DD-PBE0": -35.1, "r²SCAN": -50.0, "PBEsol": -17.7, "PBEsol on the mesh": -19.6}, "core's_part_of_a_in_HSE06_MHz": -3.75, "axial_b_MHz": {"HSE06": -10.5, "DD-PBE0": -9.42, "r²SCAN": -9.62, "PBEsol": -8.12, "PBEsol on the mesh": -8.47}, "principal_values_in_HSE06_MHz": [-71.0, -39.4, -39.4], "axis_of_b_in_HSE06": "0.58 -0.58 -0.58"}, {"nucleus": "⁶⁹Ga", "count": 1, "role": "the defect's own", "place_Å": "-0.77 0.77 0.77", "from_the_nearest_atom_with_the_most_spin_Å": 2.66, "neighbours": "3 Si at 2.39 Å and 1 Au at 2.66 Å", "spin_on_each_atom": {"HSE06": 0.02, "DD-PBE0": 0.025, "r²SCAN": 0.023, "PBEsol": 0.032, "PBEsol on the mesh": 0.031}, "spin_in_its_sphere_in_HSE06": {"s": -0.003, "p": 0.013, "d": 0.012}, "isotropic_a_MHz": {"HSE06": -25.8, "DD-PBE0": -21.8, "r²SCAN": -21.3, "PBEsol": -15.4, "PBEsol on the mesh": -14.7}, "axial_b_MHz": {"HSE06": -1.92, "DD-PBE0": -2.02, "r²SCAN": -1.82, "PBEsol": -2.24, "PBEsol on the mesh": -1.79}, "principal_values_in_HSE06_MHz": [-29.6, -23.9, -23.9], "axis_of_b_in_HSE06": "0.58 -0.58 -0.58"}, {"nucleus": "²⁹Si", "count": 3, "place_Å": "-0.81 -2.06 -2.07", "from_the_nearest_atom_with_the_most_spin_Å": 2.42, "neighbours": "3 Si at 2.34 to 2.36 Å and 1 Au at 2.42 Å", "spin_on_each_atom": {"HSE06": 0.257, "DD-PBE0": 0.231, "r²SCAN": 0.238, "PBEsol": 0.2, "PBEsol on the mesh": 0.207}, "spin_in_its_sphere_in_HSE06": {"s": 0.011, "p": 0.095, "d": 0.004}, "isotropic_a_MHz": {"HSE06": -41.9, "DD-PBE0": -35.5, "r²SCAN": -43.1, "PBEsol": -31.8, "PBEsol on the mesh": -36.9}, "axial_b_MHz": {"HSE06": -15.5, "DD-PBE0": -13.7, "r²SCAN": -14.2, "PBEsol": -11.6, "PBEsol on the mesh": -11.9}, "principal_values_in_HSE06_MHz": [-72.8, -26.6, -26.2], "axis_of_b_in_HSE06": "0.61 0.56 0.56"}, {"nucleus": "²⁹Si", "count": 6, "place_Å": "-3.44 -4.77 -2.03", "from_the_nearest_atom_with_the_most_spin_Å": 5.94, "neighbours": "4 Si at 2.35 to 2.36 Å", "spin_on_each_atom": {"HSE06": 0.032, "DD-PBE0": 0.032, "r²SCAN": 0.033, "PBEsol": 0.031, "PBEsol on the mesh": 0.032}, "spin_in_its_sphere_in_HSE06": {"s": 0.002, "p": 0.013, "d": 0.001}, "isotropic_a_MHz": {"HSE06": -9.38, "DD-PBE0": -8.89, "r²SCAN": -11.2, "PBEsol": -9.33, "PBEsol on the mesh": -11.6}, "axial_b_MHz": {"HSE06": -2.23, "DD-PBE0": -2.19, "r²SCAN": -2.24, "PBEsol": -2.07, "PBEsol on the mesh": -1.98}, "principal_values_in_HSE06_MHz": [-13.8, -7.27, -7.02], "axis_of_b_in_HSE06": "0.61 0.62 0.49"}, {"nucleus": "²⁹Si", "count": 3, "place_Å": "0.76 2.07 2.07", "from_the_nearest_atom_with_the_most_spin_Å": 4.01, "neighbours": "3 Si at 2.34 to 2.37 Å and 1 Ga at 2.39 Å", "spin_on_each_atom": {"HSE06": 0.026, "DD-PBE0": 0.028, "r²SCAN": 0.028, "PBEsol": 0.03, "PBEsol on the mesh": 0.03}, "spin_in_its_sphere_in_HSE06": {"s": 0.002, "p": 0.012}, "isotropic_a_MHz": {"HSE06": -6.51, "DD-PBE0": -6.12, "r²SCAN": -7.77, "PBEsol": -5.92, "PBEsol on the mesh": -7.55}, "axial_b_MHz": {"HSE06": -1.94, "DD-PBE0": -2.06, "r²SCAN": -2.04, "PBEsol": -2.12, "PBEsol on the mesh": -2.02}, "principal_values_in_HSE06_MHz": [-10.4, -4.63, -4.51], "axis_of_b_in_HSE06": "0.63 0.55 0.55"}, {"nucleus": "²⁹Si", "count": 3, "place_Å": "4.75 -4.75 0.70", "from_the_nearest_atom_with_the_most_spin_Å": 5.82, "neighbours": "4 Si at 2.36 to 2.37 Å", "spin_on_each_atom": {"HSE06": 0.02, "DD-PBE0": 0.02, "r²SCAN": 0.02, "PBEsol": 0.019, "PBEsol on the mesh": 0.02}, "spin_in_its_sphere_in_HSE06": {"s": 0.001, "p": 0.008, "d": 0.001}, "isotropic_a_MHz": {"HSE06": -5.74, "DD-PBE0": -5.26, "r²SCAN": -6.62, "PBEsol": -5.09, "PBEsol on the mesh": -6.92}, "axial_b_MHz": {"HSE06": -1.44, "DD-PBE0": -1.42, "r²SCAN": -1.45, "PBEsol": -1.36, "PBEsol on the mesh": -1.29}, "principal_values_in_HSE06_MHz": [-8.62, -4.38, -4.23], "axis_of_b_in_HSE06": "0.58 -0.58 0.56"}, {"nucleus": "²⁹Si", "count": 6, "place_Å": "-2.09 -0.65 -3.42", "from_the_nearest_atom_with_the_most_spin_Å": 3.91, "neighbours": "4 Si at 2.34 to 2.36 Å", "spin_on_each_atom": {"HSE06": 0.036, "DD-PBE0": 0.037, "r²SCAN": 0.035, "PBEsol": 0.037, "PBEsol on the mesh": 0.038}, "spin_in_its_sphere_in_HSE06": {"s": 0.001, "p": 0.01, "d": 0.004}, "isotropic_a_MHz": {"PBEsol": -4.26, "PBEsol on the mesh": -6.33}, "axial_b_MHz": {"HSE06": -1.98, "DD-PBE0": -1.9, "r²SCAN": -1.88, "PBEsol": -1.75, "PBEsol on the mesh": -1.72}, "principal_values_in_HSE06_MHz": [-7.94, -2.13, -1.9], "axis_of_b_in_HSE06": "0.65 -0.41 0.64"}, {"nucleus": "²⁹Si", "count": 6, "place_Å": "-4.79 -0.66 -6.13", "from_the_nearest_atom_with_the_most_spin_Å": 7.72, "neighbours": "4 Si at 2.35 to 2.36 Å", "spin_on_each_atom": {"HSE06": 0.013, "DD-PBE0": 0.014, "r²SCAN": 0.014, "PBEsol": 0.015, "PBEsol on the mesh": 0.015}, "spin_in_its_sphere_in_HSE06": {"s": 0.001, "p": 0.005, "d": 0.001}, "isotropic_a_MHz": {"HSE06": -3.02, "DD-PBE0": -2.91, "r²SCAN": -3.94, "PBEsol": -3.12, "PBEsol on the mesh": -5.1}, "axial_b_MHz": {"HSE06": -0.95, "DD-PBE0": -0.99, "r²SCAN": -1.01, "PBEsol": -1.03, "PBEsol on the mesh": -0.79}, "principal_values_in_HSE06_MHz": [-4.93, -2.13, -2.01], "axis_of_b_in_HSE06": "0.68 -0.32 0.67"}], "agreement_between_methods": {"about": "Each is against HSE06. The overlap is 1 − Σ|s − s′|/Σ(|s| + |s′|) over all atoms, and is 1 where their spins are the same. The counts and the mean are over the shells above that have a principal value of 5 MHz or more in HSE06, and the mean is of the changes' sizes, in the principal value whose axis lies nearest to that of HSE06's largest.", "DD-PBE0": {"overlap_of_the_atoms'_spins": 0.95, "shells_with_the_same_sign_of_a": "7 of 7", "same_strongest_shell": true, "mean_change_in_the_largest_principal_value_percent": 9}, "r²SCAN": {"overlap_of_the_atoms'_spins": 0.95, "shells_with_the_same_sign_of_a": "7 of 7", "same_strongest_shell": true, "mean_change_in_the_largest_principal_value_percent": 12}, "PBEsol": {"overlap_of_the_atoms'_spins": 0.89, "shells_with_the_same_sign_of_a": "7 of 7", "same_strongest_shell": true, "mean_change_in_the_largest_principal_value_percent": 18}}, "host_crystal": {"space_group": "Fd-3m", "primitive_cell_Å": ["0.0000 2.7221 -2.7221", "-2.7221 -2.7221 0.0000", "0.0000 2.7221 2.7221"], "supercell_matrix": [[-3, -6, -3], [-3, 0, 3], [-3, 0, -3]], "nearest_image_Å": 16.3}, "run_times": ["a rough start in PBEsol or PBEsol+U, an HSE06 relaxation, and the couplings in HSE06 and then in the three other methods, and in PBEsol on a mesh, in VASP (216 atoms): 4,404 s on 32 vCPUs (AMD EPYC).", "a rough start in PBEsol or PBEsol+U and an HSE06 relaxation of the other state, in VASP (216 atoms): 2,703 s on 32 vCPUs (AMD EPYC)."]}